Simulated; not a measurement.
{"formula": "CaAl2O(BO3)2", "space_group": "R-3c", "property": "Raman spectrum", "method": {"name": "harmonic modes at Γ, from force constants, Born charges and Raman tensors by perturbation theory in r²SCAN, with Placzek's formula for a powder's areas at 532 nm and 300 K, off resonance", "program": "The DFT code, with our own scripts for the modes, their symmetries and their areas", "known_error": "In our tests on 40 insulators, half of 110 measured Raman lines were met within 1.4%, and nine in ten within 7%; the line of largest area was the one that is measured strongest in 8 of 10 crystals (whose spectra we took from memory), and no efficiency was set against a measured one."}, "notes": ["Strongest means of largest area. Widths aren't calculated, and a narrow line may stand taller.", "Only a few kinds of bond are examined in naming a mode's motion, so it may also stretch others.", "The remaining notes are on the crystal's structure and ground state.", "The gap in r²SCAN is typically 20 to 30% too narrow, by our tests."], "structure": {"cell": {"a": 4.821, "c": 46.675}, "sites": [["Ca", "6b", 0, 0, 0], ["Al", "12c", 0, 0, 0.2141], ["B", "12c", 0, 0, 0.1343], ["O", "6a", 0, 0, 0.25], ["O", "36f", 0.0316, 0.4032, 0.0314]], "relaxed_in": "r²SCAN", "starting_structure": "a calculated one from the Materials Project"}, "values": {"lines_allowed_by_symmetry": 16, "strongest_line_cm-1": 403, "strongest_line_percent_of_area": 39, "strongest_line_efficiency_1e-9_per_cm_per_sr": 13, "total_efficiency_1e-9_per_cm_per_sr": 32, "lines": [{"frequency_cm-1": 88, "symmetry": "Eg", "area_percent_of_strongest": 10, "kinetic_energy_and_motion": "O 65%, Al 27%"}, {"frequency_cm-1": 109, "symmetry": "Eg", "area_percent_of_strongest": 36, "kinetic_energy_and_motion": "O 64%, Al 24%; shifts BO₃ groups"}, {"frequency_cm-1": 155, "symmetry": "Eg", "area_percent_of_strongest": 35, "kinetic_energy_and_motion": "O 94%"}, {"frequency_cm-1": 246, "symmetry": "A1g", "area_percent_of_strongest": 4, "kinetic_energy_and_motion": "O 82%, B 16%; shifts BO₃ groups"}, {"frequency_cm-1": 279, "symmetry": "Eg", "area_percent_of_strongest": 8, "kinetic_energy_and_motion": "O 84%, Al 16%; turns BO₃ groups"}, {"frequency_cm-1": 314, "symmetry": "Eg", "area_percent_of_strongest": 9, "kinetic_energy_and_motion": "O 89%; turns BO₃ groups"}, {"frequency_cm-1": 403, "symmetry": "A1g", "area_percent_of_strongest": 100, "kinetic_energy_and_motion": "O 83%; turns BO₃ groups"}, {"frequency_cm-1": 514, "symmetry": "Eg", "area_percent_of_strongest": 5, "kinetic_energy_and_motion": "O 52%, Al 43%"}, {"frequency_cm-1": 515, "symmetry": "Eg", "area_percent_of_strongest": "<1", "kinetic_energy_and_motion": "O 52%, Al 43%"}, {"frequency_cm-1": 649, "symmetry": "A1g", "area_percent_of_strongest": 6, "kinetic_energy_and_motion": "Al 63%, B 32%"}, {"frequency_cm-1": 735, "symmetry": "Eg", "area_percent_of_strongest": 2, "kinetic_energy_and_motion": "O 74%, Al 17%; bends BO₃ groups"}, {"frequency_cm-1": 736, "symmetry": "Eg", "area_percent_of_strongest": 4, "kinetic_energy_and_motion": "O 74%, Al 17%; bends BO₃ groups"}, {"frequency_cm-1": 786, "symmetry": "A1g", "area_percent_of_strongest": 3, "kinetic_energy_and_motion": "B 43%, O 35%, Al 22%; bends BO₃ groups"}, {"frequency_cm-1": 1024, "symmetry": "A1g", "area_percent_of_strongest": 31, "kinetic_energy_and_motion": "O 96%; stretches B–O symmetrically"}, {"frequency_cm-1": 1283, "symmetry": "Eg", "area_percent_of_strongest": "<1", "kinetic_energy_and_motion": "B 73%, O 27%; stretches B–O antisymmetrically"}, {"frequency_cm-1": 1284, "symmetry": "Eg", "area_percent_of_strongest": 6, "kinetic_energy_and_motion": "B 73%, O 27%; stretches B–O antisymmetrically"}], "optical_modes_by_where_symmetry_allows_them": {"Raman": "5A1g + 11Eg", "infrared": "6A2u + 12Eu", "neither Raman nor infrared": "6A1u + 6A2g"}, "mean_electronic_permittivity": 2.4}, "ground_state": {"method": "r²SCAN", "program": "dft", "energy_above_hull_meV_per_atom": 20, "magnetic_order": "none"}, "notes_on_the_results": {"notes": ["In the vibration at 403 cm⁻¹, with the largest move of an atom taken as 0.1 Å, the first-order changes of length include +0.04 Å for Al–O (1.68 to 1.78 Å long) and −0.09 Å for Ca–O (2.38 Å long).", "For the three strongest lines, the sites with at least 15% of the kinetic energy are: O2 (83%) in the A1g line at 403 cm⁻¹; O2 (64%) and Al (24%) in the Eg line at 109 cm⁻¹; O1 (51%) and O2 (43%) in the Eg line at 155 cm⁻¹. An element's sites are numbered in the structure's order.", "A separate calculation of its harmonic spectrum, by frozen waves, found no imaginary mode at its own wavevectors."]}, "run_times": {"this_property": ["r²SCAN DFPT Γ-point phonons, permittivity and Born charges with their ground state (24 atoms, 49 k-points, further k-points of its own for the field's response): 34 s on 16 vCPUs (AMD EPYC).", "r²SCAN DFPT Raman tensors and χ⁽²⁾ with their ground state (24 atoms, 16 k-points, further k-points of its own for the field's response): 39 s on 16 vCPUs (AMD EPYC).", "Together these used 19 vCPU-minutes."]}}